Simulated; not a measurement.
{"formula": "NaMgMnBr5", "space_group": "C2/c", "property": "magnetic ground state among collinear orders", "method": {"name": "r²SCAN+U+rVV10 (U = 1.7 eV on Mn)", "program": "dft", "known_error": "On oxides and halides with a U in our tests, it told rightly whether a magnet has a net moment or is an antiferromagnet in 158 of 184, missed measured ordered moments by 0.3 μB on average, and gave an order to 10 of 11 that really have none. Its competing phases and elements may have used any of our builds. Put on one zero, their energies agreed within 0.13 meV per atom in nine of ten, but about one magnetic run in fifty ended in another state."}, "notes": ["The moments are spins alone, and a site's is that within a sphere whose radius is about 0.4 of its atom's shortest bond.", "In our tests on five chlorides and bromides, the gap in r²SCAN with a U was up to 1.5 eV too narrow."], "caution": "Some of these results are doubtful; see the notes after them.", "values": {"magnetic_order": "antiferromagnetic", "kind_of_order_is_decided_in_this_method": true, "net_moment_μB_per_formula_unit": 0.0, "site_moments_μB": {"Mn": [4.41, -4.41]}, "list_of_orders": [{"order": "the ground state's order (spins opposed in all of the Mn–Mn pairs at 5.37 Å and none at 6.55 Å)", "energy_meV_per_magnetic_atom": -1.2}, {"order": "spins opposed in half of the Mn–Mn pairs at 5.37 Å and half at 6.55 Å", "energy_meV_per_magnetic_atom": -1.0}, {"order": "spins opposed in none of the Mn–Mn pairs at 5.37 Å and all at 6.55 Å", "energy_meV_per_magnetic_atom": -0.9}, {"order": "spins opposed in all of the Mn–Mn pairs at 5.37 Å and half at 6.55 Å", "energy_meV_per_magnetic_atom": -0.6}, {"order": "parallel spins", "energy_meV_per_magnetic_atom": 0}]}, "structure": {"cell": {"a": 8.69, "b": 11.89, "c": 9.661, "beta": 111.91}, "sites": [["Na", "4e", 0, 0.3479, 0.25], ["Mg", "4a", 0, 0, 0], ["Mn", "4e", 0, 0.686, 0.25], ["Br", "4e", 0, 0.0901, 0.25], ["Br", "8f", 0.1427, 0.193, 0.6242], ["Br", "8f", 0.1835, 0.4367, 0.9566]], "relaxed_in": "r²SCAN+U+rVV10 (U = 1.7 eV on Mn)", "starting_structure": "a calculated one from the Alexandria database"}, "ground_state": {"method": "r²SCAN+U+rVV10", "program": "dft", "energy_above_hull_meV_per_atom": 86}, "notes_on_the_results": {"notes": ["By their coarse meshes of k-points, the list's energies can be several meV off.", "Spins are opposed in all of the Mn–Mn pairs at 5.37 Å and in none at 6.55 Å. The spins form alternating (100) layers, 4.0 Å apart.", "This is the lowest state found from ten collinear starts. The list's distances and energies, per Mn, are from rougher runs with fewer k-points, on the structure relaxed from parallel spins. With the full k-points, and relaxed only where that promised a gain, this state lies 1.1 meV per Mn below parallel spins. Relaxing this order promised next to no gain, so its structure is the one to which the parallel start relaxed. The list leaves out further states, from −0.6 up."]}}